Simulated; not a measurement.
{"formula": "Ag2HgSiSe2S2", "space_group": "Fmm2", "property": "Seebeck coefficient against doping and temperature", "of": {"carriers": "electrons"}, "method": {"name": "Boltzmann equation at a constant relaxation time, on HSE06's bands with spin–orbit coupling, as our own script fitted them to its levels and r²SCAN's", "program": "The DFT code and BoltzTraP2 26.3.1", "known_error": "In our tests on 16 doped crystals with gaps under 1 eV in r²SCAN, it missed 66 measured coefficients by 20 μV/K in the median, and nine in ten by under 70."}, "notes": ["BoltzTraP2 interpolated the bands from 258 k-points that symmetry leaves distinct, and misses further points near the edges by about 1 meV.", "Each mass is that of one parabolic band with as many electrons and the same conductivity or Seebeck coefficient.", "The values without an axis are for grains of all orientations side by side.", "While one sign of carrier conducts, the coefficient depends on how the relaxation time changes with energy, and not on its length. The second set of values has scattering in proportion to the density of states, which in doped crystals missed measurements by more, nearly always falling short, and sometimes had the wrong sign.", "Doping only moves the Fermi level in the static crystal's bands, which is crude at 10²¹ per cm³. Phonon drag and polarons are left out, and whether the crystal can be so doped or so heated isn't calculated.", "The remaining notes are on the crystal's structure and ground state.", "r²SCAN puts Cu's and Ag's filled d levels too high, so such a compound's gap is typically 0.6 to 1.1 eV too narrow, and can close."], "caution": "Some of these results are doubtful; see the notes after them.", "structure": {"cell": {"a": 8.013, "b": 8.198, "c": 11.757}, "sites": [["Ag", "8b", 0.25, 0.25, 0], ["Hg", "4a", 0, 0, 0.2456], ["Si", "4a", 0, 0, 0.7285], ["Se", "8c", 0, 0.2166, 0.8525], ["S", "8d", 0.2166, 0, 0.6229]], "relaxed_in": "r²SCAN", "starting_structure": "a calculated one from the Open Quantum Materials Database"}, "values": {"net_doping_per_cm3": [1e+18, 1e+19, 1e+20, 1e+21], "seebeck_coefficient_microvolt_per_K": {"300 K": [-270, -105, -29, null], "600 K": [-361, -176, -62, null], "900 K": [-420, -231, -101, null]}, "seebeck_coefficient_with_scattering_by_density_of_states_microvolt_per_K": {"300 K": [-219, -68, -8, null], "600 K": [-304, -124, -14, null], "900 K": [-355, -167, -25, null]}, "seebeck_coefficient_by_axis_microvolt_per_K": {"a": {"300 K": [-269, -104, -29, null], "600 K": [-360, -176, -63, null], "900 K": [-418, -231, -102, null]}, "b": {"300 K": [-272, -106, -30, null], "600 K": [-363, -178, -66, null], "900 K": [-424, -235, -108, null]}, "c": {"300 K": [-269, -103, -27, null], "600 K": [-358, -173, -54, null], "900 K": [-413, -223, -82, null]}}, "conductivity_over_relaxation_time_1e18_per_ohm_m_s": {"300 K": [0.16, 1.5, 11, null], "600 K": [0.15, 1.4, 11, null], "900 K": [0.14, 1.3, 10, null]}, "conductivity_over_relaxation_time_by_axis_1e18_per_ohm_m_s": {"a": {"300 K": [0.14, 1.3, 9.7, null], "600 K": [0.13, 1.3, 9.5, null], "900 K": [0.12, 1.2, 9.2, null]}, "b": {"300 K": [0.22, 2.1, 16, null], "600 K": [0.2, 2.0, 15, null], "900 K": [0.19, 1.8, 15, null]}, "c": {"300 K": [0.12, 1.1, 7.5, null], "600 K": [0.11, 1.0, 7.2, null], "900 K": [0.098, 0.93, 6.7, null]}}, "undoped_seebeck_coefficient_microvolt_per_K": {"600 K": -599, "900 K": -412}, "undoped_seebeck_coefficient_with_scattering_by_density_of_states_microvolt_per_K": {"600 K": -900, "900 K": -599}, "undoped_seebeck_coefficient_by_axis_microvolt_per_K": {"a": {"600 K": -237, "900 K": -155}, "b": {"600 K": -752, "900 K": -532}, "c": {"600 K": -932, "900 K": -619}}, "undoped_conductivity_over_relaxation_time_1e18_per_ohm_m_s": {"600 K": 0.00014, "900 K": 0.0083}, "undoped_conductivity_over_relaxation_time_by_axis_1e18_per_ohm_m_s": {"a": {"600 K": 0.00015, "900 K": 0.0091}, "b": {"600 K": 0.00018, "900 K": 0.011}, "c": {"600 K": 8.6e-05, "900 K": 0.0052}}, "undoped_carriers_of_each_sign_per_cm3": {"600 K": 770000000000000.0, "900 K": 5.1e+16}, "fermi_level_above_the_conduction_band_bottom_eV": {"300 K": [-0.01, 0.09, 0.37, null], "600 K": [-0.08, 0.06, 0.35, null], "900 K": [-0.18, 0.02, 0.33, null]}, "conductivity_mass_in_electron_masses": {"300 K": [0.18, 0.19, 0.26, null], "600 K": [0.19, 0.2, 0.26, null], "900 K": [0.21, 0.21, 0.27, null]}, "seebeck_mass_in_electron_masses": {"300 K": [0.17, 0.18, 0.21, null], "600 K": [0.18, 0.18, 0.23, null], "900 K": [0.19, 0.19, 0.26, null]}, "highest_power_factor_over_relaxation_time_1e10_W_per_m_K2_s": {"300 K": 1.7, "600 K": 6.8, "900 K": 17}, "doping_at_that_power_factor_per_cm3": {"300 K": 6e+18, "600 K": 2e+20, "900 K": 2e+20}, "seebeck_coefficient_at_that_power_factor_microvolt_per_K": {"300 K": -135, "600 K": -60, "900 K": -91}, "with_a_coefficient_of_at_least_100_microvolt_per_K": {"highest_power_factor_over_relaxation_time_1e10_W_per_m_K2_s": {"600 K": 4.6, "900 K": 10}, "doping_at_that_power_factor_per_cm3": {"600 K": 2e+19, "900 K": 1e+20}, "seebeck_coefficient_at_that_power_factor_microvolt_per_K": {"600 K": -135, "900 K": -101}}, "gap_of_these_bands_eV": 1.08}, "ground_state": {"method": "r²SCAN", "program": "dft", "energy_above_hull_meV_per_atom": 41, "magnetic_order": "none"}, "notes_on_the_results": {"notes": ["The bands are r²SCAN's, corrected by a fit to HSE06's own levels at 50 k-points. Near the edges the fit misses a point that is left out of it by about 4 meV, on average.", "The bands have a gap of 1.08 eV, against a gap of 0.45 eV in r²SCAN with spin–orbit coupling.", "Within 0.3 eV of their bottom, the conduction bands have minima at Γ (one valley).", "The undoped values hang on the gap, and the coefficient above all on the assumption that electrons and holes have the same relaxation time. At 600 and 900 K they hold only for a perfect crystal, since a real one's defects can outnumber so few carriers. At 600 K the coefficient can be tens of μV/K off, since the sums count no state over 18 kT from the Fermi level. At 300 K the gap is too wide for the sums to give them.", "A null Seebeck coefficient at one doping is where the Fermi level would lie over 0.5 eV beyond the gap, which wasn't calculated.", "The highest power factor is sought among the dopings of 10¹⁷ to 10²¹ per cm³ that give the coefficient the carriers' own sign, and leave the Fermi level within 0.5 eV of the gap. At 600 and 900 K it is still rising at one of those limits. At 600 and 900 K its coefficient is under 100 μV/K in size, so the carriers' own conduction of heat would leave a poor thermoelectric."]}, "run_times": {"this_property": ["r²SCAN+SOC single point with band energies, 7 runs (8 atoms, 96 k-points): from 11 s (bands at 7 k-points) to 41 s (bands at 128 k-points) on 16 vCPUs (AMD EPYC), summing to 2.3 min.", "Gaussian-process model of a hybrid's correction to the bands, 3 runs: 1 to 2 s each on 4 vCPUs (AMD EPYC), summing to 4 s.", "HSE06+SOC single point with band energies, 2 runs (8 atoms, 16 k-points, light settings): 2.0 min (bands at 19 k-points) and 2.0 min (bands at 24 k-points) on 16 vCPUs (AMD EPYC).", "BoltzTraP2, band interpolation and Boltzmann transport (8 atoms, 10 bands, 258 irreducible k-points): 13 s on 4 vCPUs (AMD EPYC).", "BoltzTraP2, band interpolation and search for valleys (8 atoms, 10 bands, 258 irreducible k-points): 12 s on 4 vCPUs (AMD EPYC).", "Together these used 1.7 vCPU-hours."]}}